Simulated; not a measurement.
{"series": "Loss of SiCl3 from MMe3(SiCl3) as a radical, in the gas", "what_changes": "the central atom, M", "about": "These values are gathered from the members' own records, and the series may have further members that aren't given here. A pair of members is compared in the methods that have both. The methods disagree on it if two put it in opposite orders, each by more than any stated margin, and it's otherwise too close to tell if one is within that margin. Signs are counted likewise. A percentage is null where the mean size is within the margin. Agreement between methods doesn't show that they're right.", "quantities": [{"quantity": "the reaction's enthalpy at 298 K, in kJ/mol", "methods_and_checks": ["Single points, in Gaussian bases, on PBE0-D3(BJ) structures, with shared vibrational and spin–orbit terms. CCSD(T) is in a triple-zeta basis, with MP2's correction to quadruple zeta. A member may never have been made. The check that follows covers only the members that are marked as within it. On 36 measured main-group bond enthalpies (nearly all to H, halogens or alkyls, and none of them to Ga or In), ωB97M-V is off by a mean of 10 kJ/mol (3.1%), and passes the marks that were set beforehand."], "members": [{"member": "SiMe3(SiCl3)", "note": "It's within the check.", "ωB97M-V": 354.7, "PBE0-D3(BJ)": 335.5, "r²SCAN-D4": 318.8, "ωB97M(2)": 351.5, "CCSD(T)": 347.8}, {"member": "GeMe3(SiCl3)", "note": "It's within the check.", "ωB97M-V": 325.2, "PBE0-D3(BJ)": 316.1, "r²SCAN-D4": 300.7, "ωB97M(2)": 331.0, "CCSD(T)": 329.3}, {"member": "SnMe3(SiCl3)", "note": "It's within the check.", "ωB97M-V": 293.9, "PBE0-D3(BJ)": 284.7, "r²SCAN-D4": 266.4, "ωB97M(2)": 297.7, "CCSD(T)": 295.1}], "agreement": {"margin": 4.0, "all methods": {"on_each_member's_sign": {"agree": 3, "disagree": 0}, "on_each_pair's_order": {"agree": 3, "disagree": 0}}, "PBE0-D3(BJ) against ωB97M-V": {"on_each_member's_sign": {"agree": 3, "disagree": 0}, "on_each_pair's_order": {"agree": 3, "disagree": 0}, "mean_difference": -12.5, "mean_absolute_difference_as_percent_of_the_mean_size": 3.9, "mean_absolute_difference_in_changes_between_members_as_percent_of_their_mean_size": 16.6}, "r²SCAN-D4 against ωB97M-V": {"on_each_member's_sign": {"agree": 3, "disagree": 0}, "on_each_pair's_order": {"agree": 3, "disagree": 0}, "mean_difference": -29.3, "mean_absolute_difference_as_percent_of_the_mean_size": 9.0, "mean_absolute_difference_in_changes_between_members_as_percent_of_their_mean_size": 18.7}, "ωB97M(2) against ωB97M-V": {"on_each_member's_sign": {"agree": 3, "disagree": 0}, "on_each_pair's_order": {"agree": 3, "disagree": 0}, "mean_difference": 2.13, "mean_absolute_difference_as_percent_of_the_mean_size": 1.3, "mean_absolute_difference_in_changes_between_members_as_percent_of_their_mean_size": 14.8}, "CCSD(T) against ωB97M-V": {"on_each_member's_sign": {"agree": 3, "disagree": 0}, "on_each_pair's_order": {"agree": 3, "disagree": 0}, "mean_difference": -0.533, "mean_absolute_difference_as_percent_of_the_mean_size": 1.3, "mean_absolute_difference_in_changes_between_members_as_percent_of_their_mean_size": 18.1}}}, {"quantity": "the length of the bond that breaks, in Å", "methods_and_checks": ["Relaxed in PBE0-D3(BJ), in the DFT code. On 33 measured gas-phase bond lengths, PBE0-D3(BJ) is off by a mean of 0.009 Å (0.5%), and passes the marks that were set beforehand."], "members": [{"member": "SiMe3(SiCl3)", "PBE0-D3(BJ)": 2.339}, {"member": "GeMe3(SiCl3)", "PBE0-D3(BJ)": 2.375}, {"member": "SnMe3(SiCl3)", "PBE0-D3(BJ)": 2.573}]}]}